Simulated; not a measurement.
{"reaction": "NbCl4 → NbCl3 + Cl", "what": "Loss of Cl from niobium tetrachloride as a radical, in the gas", "about": "Each species is calculated as one uncharged molecule in vacuum, in its lowest form found, whatever its form in a real solid, liquid or vapour. Molecules are chosen to fill series, and some have never been made.", "series": ["Loss of Cl from MCl4 as a radical, in the gas", "Loss of X from NbX4 as a radical, in the gas", "Loss of Cl from NbClₙ as a radical, in the gas"], "method": {"program": "Our DFT code, in Gaussian basis sets, with all electrons and scalar relativity (X2C).", "structures": "Shapes, conformers and spins were searched with the learned potential OrbMol-v2. The lowest few of each spin were then relaxed in PBE0-D3(BJ), which also gave the harmonic vibrations. That used x2c-TZVPPall on C and H, and the energies' basis on other atoms.", "energies": "Single points on those structures, each with a search for lower electronic states, in x2c-TZVPPall (quadruple zeta from K on) with added diffuse functions, and with no counterpoise correction. Open shells are unrestricted, and so is a singlet where that lowers it. Each species has the spin that is lowest in ωB97M-V, which is the main method. ωB97M(2) is a double hybrid. Its second-order term can fail badly for a partly filled d shell, above all in the first row.", "CCSD(T)": "On restricted Hartree–Fock orbitals, in x2c-TZVPPall, plus MP2's change on going to x2c-QZVPPall with added diffuse functions. Hf to Hg instead have cc-pwCVTZ-PP and cc-pwCVQZ-PP, with core potentials. The valence is correlated, with any shells just under it, and the rest is frozen. It isn't extrapolated to a complete basis.", "ωB97M-V in PySCF": "A repeat in a second code, PySCF, on the same structures, in def2-TZVPPD, which has core potentials beyond Kr and otherwise no relativity.", "thermal_terms": "An ideal gas at 1 bar, of rigid rotors with PBE0-D3(BJ)'s unscaled harmonic vibrations. The entropy of modes under about 100 cm⁻¹ is damped by Grimme's formula. Only one conformer counts, so entropies and free energies of floppy molecules are rough. All the methods share these terms, and the spin–orbit shift.", "charges_and_bond_orders": "Intrinsic charges and spin populations come from our DFT code's own form of intrinsic atomic orbitals, and bond orders are Wiberg–Mayer indices in similar orbitals.", "spin_orbit_coupling": "Its shift is that of self-consistent two-component PBE0, in a triple-zeta basis with spin–orbit core potentials on heavy atoms. A light degenerate radical has its first-order lowering instead, and a free F, Cl or Br atom has its hydride's shift plus that lowering (an atom's from our DFT code's built-in PBE atom)."}, "check_against_measurements": "This reaction counts as unchecked, as the check had too few cases like it. On 30 measured transition metals' bond enthalpies (nearly all to F, Cl or methyl, and none of them to Zr or Hf), ωB97M-V is off by a mean of 18 kJ/mol (4.8%), and passes the marks that were set beforehand.", "check_of_the_search": "Of 139 random reactions that were searched again, with 2.5 times the effort and other random starts, 0 of 263 species and 2 of 32 saddles came out over 4 kJ/mol lower. The largest fall in a barrier was 41 kJ/mol (13%). The reaction enthalpies moved by a mean of 0.1 kJ/mol (0.04%). That leaves out 1 whose repeat hadn't ended.", "products_less_reactants": {"enthalpy_at_298_K_kJ_per_mol": {"ωB97M-V": 396.1, "PBE0-D3(BJ)": 402.4, "r²SCAN-D4": 414.7, "ωB97M(2)": 399.4, "CCSD(T)": 392.9, "ωB97M-V in PySCF": 395.4}, "agreement": "The 6 values agree on its sign. They span 22 kJ/mol, or 5% of ωB97M-V's.", "its_parts_kJ_per_mol": {"ωB97M-V electronic energy": 402.4, "spin–orbit shift": -3.9, "PBE0-D3(BJ) zero-point energy": -4.6, "heating to 298 K": 2.2}, "PBE0-D3(BJ)_entropy_at_298_K_J_per_mol_K": 142, "ωB97M-V_Gibbs_energy_at_1_bar_kJ_per_mol": {"298 K": 354, "500 K": 325, "700 K": 296}, "D3(BJ)_dispersion's_part_of_PBE0's_value_kJ_per_mol": 8.5}, "the_broken_bond_in_PBE0-D3(BJ)": {"ligand": "Cl", "distances_Å": {"Nb–Cl": 2.266}, "bond_order": 1.05, "relaxed_force_constant_N_per_m": 267, "ligand's_intrinsic_charge_e": -0.29, "ligand's_Bader_charge_e": -0.53, "electronic_energy_to_part_the_unrelaxed_fragments_kJ_per_mol": 437, "their_relaxation_afterwards_kJ_per_mol": {"the rest": -29, "the ligand": 0}}, "ceilings_on_the_rate": {"method": "A rough ceiling, as no path was searched: the equilibrium constant, times the rate at which the two products would rejoin if every collision of hard spheres 5 Å across did so, and at most kT/h. A barrier to rejoining, a change of spin or the need to line up makes the real rate lower, perhaps by powers of ten. It's the forward rate alone, in the high-pressure limit, so a small molecule at a reactor's pressure can be far slower, and a surface far faster. The rates aren't checked against measurements, and an error of 10 kJ/mol changes one 8-fold at 300 °C. The methods share their entropies, whose error can be tenfold too, and isn't in the spread.", "200 °C": {"log10_of_the_rate_per_s": {"ωB97M-V": -26.4, "PBE0-D3(BJ)": -27.1, "r²SCAN-D4": -28.5, "ωB97M(2)": -26.8, "CCSD(T)": -26.1}, "spread_across_methods_in_powers_of_ten": 2.4, "in_ωB97M-V": {"set_by": "the products' parting", "ΔH_kJ_per_mol": 396, "log10_of_the_prefactor_of_exp(−ΔH/RT)_per_s": 17.3}}, "300 °C": {"log10_of_the_rate_per_s": {"ωB97M-V": -18.8, "PBE0-D3(BJ)": -19.4, "r²SCAN-D4": -20.5, "ωB97M(2)": -19.1, "CCSD(T)": -18.5}, "spread_across_methods_in_powers_of_ten": 2.0, "in_ωB97M-V": {"set_by": "the products' parting", "ΔH_kJ_per_mol": 396, "log10_of_the_prefactor_of_exp(−ΔH/RT)_per_s": 17.3}}, "400 °C": {"log10_of_the_rate_per_s": {"ωB97M-V": -13.5, "PBE0-D3(BJ)": -14.0, "r²SCAN-D4": -14.9, "ωB97M(2)": -13.7, "CCSD(T)": -13.2}, "spread_across_methods_in_powers_of_ten": 1.7, "in_ωB97M-V": {"set_by": "the products' parting", "ΔH_kJ_per_mol": 396, "log10_of_the_prefactor_of_exp(−ΔH/RT)_per_s": 17.2}}}, "species": [{"species": "NbCl4", "name": "niobium tetrachloride", "formula": "Cl4Nb", "spin": "doublet", "⟨S²⟩_in_ωB97M-V": 0.753, "starts_relaxed": {"by the learned potential": 16, "by DFT, until clearly higher": 5}, "in_PBE0-D3(BJ)": {"bonds_to_the_centre": [{"ligand": "Cl", "count": 4, "distances_Å": {"Nb–Cl": 2.266}, "bond_order": 1.05, "relaxed_force_constant_N_per_m": 267, "ligand's_intrinsic_charge_e": -0.29}], "angles_degrees": {"Cl–Nb–Cl": [106, 118]}, "centre's_charge_e": {"intrinsic": 1.18, "Bader": 2.12}, "centre's_intrinsic_spin_population": 0.91, "dipole_moment_D": 0.0, "highest_filled_level_eV": -6.36, "orbital_gap_eV": 2.58, "zero_point_energy_kJ_per_mol": 13.0, "entropy_at_298_K_J_per_mol_K": 378, "strongest_harmonic_infrared_bands_[cm⁻¹,km/mol]": [[109, 4], [415, 103], [442, 233]], "atoms_Å": "Nb 0.000 0.000 0.000; Cl 0.593 -2.025 -0.827; Cl -2.192 0.345 0.462; Cl 0.523 1.496 -1.620; Cl 1.076 0.185 1.986"}}, {"species": "NbCl3", "name": "niobium trichloride", "formula": "Cl3Nb", "spin": "triplet", "⟨S²⟩_in_ωB97M-V": 2.005, "spins_tried": ["singlet", "triplet"], "electronic_energies_of_other_low_spins_over_this_one_kJ_per_mol": {"broken-symmetry singlet (a mixture of spins, with ⟨S²⟩ = 0.77 in ωB97M-V)": {"ωB97M-V": 16.1, "PBE0-D3(BJ)": 22.2, "r²SCAN-D4": 16.5, "ωB97M(2)": 19.9}}, "starts_relaxed": {"by the learned potential": 34, "by DFT, until clearly higher": 10}, "in_PBE0-D3(BJ)": {"bonds_to_the_centre": [{"ligand": "Cl", "count": 2, "distances_Å": {"Nb–Cl": 2.283}, "bond_order": 1.01, "relaxed_force_constant_N_per_m": 211, "ligand's_intrinsic_charge_e": -0.35}, {"ligand": "Cl", "count": 1, "distances_Å": {"Nb–Cl": 2.264}, "bond_order": 1.05, "relaxed_force_constant_N_per_m": 260, "ligand's_intrinsic_charge_e": -0.32}], "angles_degrees": {"Cl–Nb–Cl": [110, 125]}, "centre's_charge_e": {"intrinsic": 1.02, "Bader": 1.74}, "centre's_intrinsic_spin_population": 2.01, "dipole_moment_D": 0.95, "highest_filled_level_eV": -6.39, "orbital_gap_eV": 2.85, "zero_point_energy_kJ_per_mol": 8.4, "entropy_at_298_K_J_per_mol_K": 355, "strongest_harmonic_infrared_bands_[cm⁻¹,km/mol]": [[381, 195], [447, 127]], "atoms_Å": "Nb 0.000 0.000 0.000; Cl 1.043 -1.493 -1.377; Cl 0.012 2.247 -0.273; Cl -1.061 -1.104 1.693"}}, {"species": "Cl", "name": "chlorine atom", "formula": "Cl", "smiles": "[Cl]", "spin": "doublet", "⟨S²⟩_in_ωB97M-V": 0.752}], "run_times": ["search over shapes, conformers and spins, with the learned potential OrbMol-v2, 2 runs (4 to 5 atoms): 16 to 23 s each on 4 vCPUs (AMD EPYC).", "PBE0-D3(BJ) relaxations and vibrations, in our DFT code, 3 runs (1 to 5 atoms): 5 to 1,476 s each on 4 vCPUs (AMD EPYC, Intel Xeon).", "single points in four functionals, with PBE0's charges and bond orders, in our DFT code, 4 runs (1 to 5 atoms): 7 to 134 s each on 4 vCPUs (AMD EPYC, Intel Xeon).", "PBE0 single points without and with spin–orbit coupling, in our DFT code, 3 runs (2 to 5 atoms): 3 to 57 s each on 4 vCPUs (AMD EPYC).", "CCSD(T) in a triple-zeta basis, and MP2 in a quadruple-zeta one, in our DFT code, 2 runs (4 to 5 atoms): 147 to 465 s each on 8 vCPUs (AMD EPYC).", "CCSD(T) in a triple-zeta basis, and MP2 in a quadruple-zeta one, in our DFT code (1 atoms): 4 s on 4 vCPUs (AMD EPYC).", "PBE0-D3(BJ) single points of the two unrelaxed fragments, in our DFT code (4 atoms): 22 s on 4 vCPUs (AMD EPYC)."]}